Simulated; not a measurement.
{"property": "migration barrier, by several methods", "host": "SiC", "host_structure": "3C", "defect": "interstitial Zr", "charge": 2, "unpaired_electrons": 0, "definition": "The highest point of the lowest path that was found on which the guest can travel without end in at least one direction, counted from the defect's lowest form (a form is a relaxed local minimum), at a fixed charge and spin. As for diffusion in equilibrium, the path needn't pass through that form, though a guest that starts there has to get out of it first. The guest may take a host atom's site while that atom stays beside it (within 3.3 Å for the lowest form, unless the path has a lower one, and about 4.7 Å on the way, or 0.3 Å more in the larger cell). It leaves out the energy to form the defect, and any trapping at others. That path is r²SCAN's, for travel in all three dimensions. A rough first look in r²SCAN tried the charges +4, +3, +2, +1 and 0. This one was taken as the lowest of those over part of the gap. It needn't be the stable one at a given Fermi level.", "in_every_method": "The structures are r²SCAN's, in fixed supercells on the host's r²SCAN lattice, and the other methods' values are at those. A method shares the doubts of those that it builds on. There is no zero-point, thermal or spin–orbit term, and the two functionals have no added dispersion term. The values are for supercells with no spin polarisation, and a state with opposite moments on two parts of the defect can be lower. A charged cell has a uniform background, and no correction, which would nearly cancel in a barrier.", "check_against_measurements": "Only the two functionals were set against measurements of anything like this defect. The search can miss a lower form or path, which no later method would mend, and a measured barrier can include trapping or be along a harder direction.", "methods": [{"method": "r²SCAN", "program": "dft", "how": "Plane-wave PAW DFT, on the host's r²SCAN lattice, with the supercell fixed and all atoms free. Forms were relaxed from many starts and joined by climbing-image elastic bands, in r²SCAN at 420 eV, in 128 sites with one mean-value k-point. The search then went on from its low forms and hops in 250 sites with one mean-value k-point. In all it took 228 relaxations and 187 bands in r²SCAN. r²SCAN's barrier is from single points on the deciding structures, at 520 eV with 2×2×2 k-points. Those runs were made earlier, and aren't among the times below.", "known_error": "It missed 10 loosely measured barriers of interstitials, most in nitrides, by 0.43 eV on average (at worst 1.15 too low).", "doubts": ["Some of these results are doubtful; see the notes after them."], "barrier_eV": 1.96, "notes_on_the_results": {"doubts": ["If the spin changes on the way, to 2 unpaired electrons, the barrier in r²SCAN could be as low as 1.84 eV. The crossing between the spins wasn't calculated."]}}, {"method": "HSE06", "program": "dft", "how": "r²SCAN's value, plus the change from r²SCAN to HSE06 in self-consistent single points, in 128 sites at 520 eV with one mean-value k-point.", "known_error": "With its own structures it did about as well as r²SCAN on those.", "barrier_eV": 1.99}, {"method": "RPA+ on r²SCAN's orbitals", "program": "dft", "how": "r²SCAN's value, plus the change from r²SCAN to exact exchange with random-phase correlation and a local short-range correction, evaluated once on r²SCAN's orbitals. That is for the whole cell of 128 sites at 500 eV, without the cores' correlation, at the one k-point (½, ½, 0).", "known_error": "It wasn't checked on this sort of defect, and was no nearer than r²SCAN to other guests' measured barriers. Another k-point moved its change by up to 0.24 eV in a test with a small gap, and by 0.03 or less in four others.", "doubts": ["Some of these results are doubtful; see the notes after them."], "barrier_eV": 1.89, "each_run_with_its_scf": ["21.6 minutes on 32 vCPUs, with 24 GiB", "23.1 minutes on 32 vCPUs, with 24 GiB"], "notes_on_the_results": {"doubts": ["r²SCAN's gap at that k-point is only 0.17 eV in one structure, and the RPA is unsure at small gaps.", "r²SCAN's own value at that k-point differs by 0.54 eV from that with the cell's usual sampling, so the defect's levels disperse or its state differs."]}}, {"method": "RPA+ on HSE06's orbitals", "program": "dft", "how": "HSE06's value, plus the change from HSE06 to exact exchange with random-phase correlation and a local short-range correction, evaluated once on HSE06's orbitals. That is for the whole cell of 128 sites at 500 eV, without the cores' correlation, at the one k-point (½, ½, 0).", "known_error": "It wasn't checked on this sort of defect, and was no nearer than r²SCAN to other guests' measured barriers. Other k-points moved its change by up to 0.05 eV in five hops in Si and Ge.", "doubts": ["Some of these results are doubtful; see the notes after them."], "barrier_eV": 1.87, "each_run_with_its_scf": ["28.4 minutes on 32 vCPUs, with 38 GiB", "29.6 minutes on 32 vCPUs, with 38 GiB"], "notes_on_the_results": {"doubts": ["HSE06's own value at that k-point differs by 0.58 eV from that with the cell's usual sampling, so the defect's levels disperse or its state differs."]}}, {"method": "CCSD(T) embedded in RPA+", "program": "dft", "how": "The value in RPA+ on HSE06's orbitals, plus the change when coupled cluster with singles, doubles and perturbative triples replaces it for 58 electrons on and around 1 Zr, 7 Si and 6 C, in the same cell and at the same k-point. It keeps about 8 to 11 virtual natural orbitals for each occupied one, with an MP2 correction for more. The rest of the crystal stays in RPA+.", "known_error": "It wasn't checked on this sort of defect, and was no nearer than r²SCAN to other guests' measured barriers. A larger region or more virtual orbitals moved it by up to 0.03 eV in five simple closed-shell hops.", "doubts": ["Some of these results are doubtful; see the notes after them."], "barrier_eV": 2.04, "each_run_with_its_scf_and_rpa": ["67.0 minutes on 32 vCPUs, with 42 GiB", "68.9 minutes on 32 vCPUs, with 42 GiB"], "notes_on_the_results": {"doubts": ["The region's orbitals weren't clearly set apart from the rest in both structures, so the two regions may not be alike."]}}], "warnings_in_those_runs": {"correlation_precision": "With these settings, the correlated method runs partly below double precision."}, "structures": {"about": "r²SCAN's places in the smaller cell, in Å, of the atoms near the change, at the minimum and then at the saddle, where like atoms are paired by nearness. The saddle needn't lie beside the minimum, so the arrows needn't show a single hop, and an atom's periodic image may be nearer to the guest than the place that is shown. A star marks CCSD(T)'s region.", "unit_cell_ang": [[4.356, 0.0, 0.0], [0.0, 4.356, 0.0], [0.0, 0.0, 4.356]], "supercell_ang": [[0.0, 8.713, 8.713], [8.713, 0.0, 8.713], [8.713, 8.713, 0.0]], "atoms": ["Zr* 0.00 0.00 0.00 → 0.41 0.67 -0.51", "Si* 0.01 -0.04 2.44 → 0.59 -0.71 1.42", "C* -1.15 -1.23 1.59 → -1.14 -1.17 1.49", "C* -1.03 1.00 3.56 → -1.07 1.04 3.61", "C* 1.06 -1.09 3.55 → 1.09 -1.14 3.62", "C* 1.20 1.12 1.60 → 1.20 1.10 1.55", "C* -1.29 1.25 -0.97 → -1.39 1.27 -0.98", "C* 1.28 -1.33 -0.93 → 1.23 -1.26 -0.88", "Si* -0.03 -2.43 2.52 → 0.00 -2.43 2.61", "Si* 2.40 0.00 2.53 → 2.38 -0.05 2.62", "Si* -2.36 -0.09 2.53 → -2.19 -0.02 2.52", "Si* 0.06 2.33 2.53 → 0.00 2.17 2.55", "Si* -0.01 2.20 -1.90 → -0.08 2.38 -2.08", "Si* 0.01 -0.05 4.86 → 0.01 -0.04 4.71", "Si 2.23 -2.26 0.31 → 2.22 -2.25 0.38", "C 1.10 1.03 -2.91 → 1.07 1.05 -2.88", "Si 2.25 -0.07 -1.89 → 2.35 -0.12 -1.94", "C 1.09 3.22 -0.75 → 1.07 3.17 -0.75", "Si 2.21 2.14 0.33 → 2.32 2.20 0.38", "C 1.12 -3.34 1.42 → 1.11 -3.40 1.44", "C 3.31 -1.15 1.41 → 3.36 -1.15 1.45", "C 3.29 1.03 -0.75 → 3.29 1.02 -0.75", "Si -2.23 -0.03 -1.90 → -2.26 -0.04 -1.91", "Si 0.03 -2.28 -1.88 → 0.02 -2.26 -1.87", "Si -2.21 2.17 0.32 → -2.26 2.20 0.33", "Si -2.16 -2.23 0.32 → -2.15 -2.22 0.31"]}, "run_times": ["r²SCAN single point, in the DFT code, 3 runs (129 atoms): 11 s each on 16 vCPUs (AMD EPYC).", "HSE06 single point, in the DFT code, 2 runs (129 atoms): 57 s each on 16 vCPUs (AMD EPYC).", "RPA+ single point on r²SCAN's orbitals, in the DFT code, 2 runs (129 atoms): 1,296 to 1,388 s each on 32 vCPUs (AMD EPYC).", "RPA+ single point on HSE06's orbitals, in the DFT code, 2 runs (129 atoms): 1,707 to 1,777 s each on 32 vCPUs (AMD EPYC).", "CCSD(T) within RPA+ single point on HSE06's orbitals, in the DFT code, 2 runs (129 atoms): 4,018 to 4,138 s each on 32 vCPUs (AMD EPYC)."]}